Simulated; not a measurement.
{"formula": "C13H9AuCl3N", "space_group": "P-1", "property": "relaxed structure and formation energy", "method": {"name": "r²SCAN+rVV10", "program": "dft", "known_error": "On molecular and organic crystals with hydrogen in our tests, none with a Hubbard U, it put 14 formation energies 0.1 eV per atom below their measured enthalpies, and made volumes 5% too small, on average. Its competing phases and elements may have used any of our builds. Put on one zero, their energies agreed within 0.13 meV per atom in nine of ten, but about one magnetic run in fifty ended in another state."}, "notes": ["The values with spin–orbit coupling rest on a further run, with no atom moved. All the others leave it out.", "The hull is built from a list of measured and predicted phases of these elements, in the same method. Most of those were relaxed by a learned potential and then loosely by DFT, which in a few left the potential's cell as it was.", "In our tests the cohesive energies of 22 transition metals missed by 0.4 eV per atom on average, and a compound carries its elements' errors in proportion.", "The formation energy leaves out zero-point energy, which matters with so much hydrogen.", "The cohesive energy is relative to free atoms, and not to free molecules.", "An organic compound can lie far above the hull and still keep, since its bonds change only over high barriers.", "The groups are judged by their atoms' distances, and leave out bonds to metals.", "A label such as H1 counts that element's sites, in the structure's order.", "The formation energy is relative to N₂ molecules, H₂ molecules, fcc Au, graphite and Cl₂ molecules.", "Our list of phases has no other structure of this formula, so none was compared."], "caution": "Some of these results are doubtful; see the notes after them.", "values": {"formation_energy_eV_per_atom": -0.082, "energy_above_hull_meV_per_atom": 206, "cohesive_energy_eV_per_atom": 5.04, "band_gap_eV": 1.4, "gap_is_direct": false, "least_direct_gap_eV": 1.46, "density_g_per_cm3": 2.49, "volume_Å3_per_atom": 11.93, "magnetic_order": "none", "formation_energy_with_spin_orbit_eV_per_atom": -0.084, "band_gap_with_spin_orbit_eV": 1.45, "least_direct_gap_with_spin_orbit_eV": 1.52, "covalent_groups_of_non_metals_per_formula_unit": {"C13H9N": 1}, "dimensions_of_bonding": 0, "is_polar": false, "nearest_neighbours_Å": {"H–C": 1.08, "N–C": 1.36, "C–C": 1.37, "N–Au": 2.07, "Au–Cl": 2.28}, "neighbours": {"N": "2 C at 1.36 Å (122° apart) and 1 Au at 2.07 Å", "H1, H2, H3, H4, H5, H6, H7, H8 and H9": "1 C at 1.08 to 1.09 Å", "Au": "1 N at 2.07 Å and 3 Cl (1 at 2.28 and 2 at 2.30 Å) [AuNCl₃ square]", "C1, C2, C3, C4, C7, C10, C11, C12 and C13": "1 H at 1.08 to 1.09 Å and 2 C at 1.37 to 1.42 Å (C–C–C 120 to 122°)", "C5 and C8": "1 N at 1.36 Å and 2 C at 1.41 to 1.44 Å", "C6 and C9": "3 C at 1.39 to 1.44 Å", "Cl1, Cl2 and Cl3": "1 Au at 2.28 to 2.30 Å"}, "lowest_mixture_of_other_formulas": [{"formula": "C", "share_of_atoms": 0.454}, {"formula": "NH4(HCl)3Cl", "space_group": "R3c", "share_of_atoms": 0.296, "formation_energy_eV_per_atom": -0.674, "structure_is_by_analogy": true}, {"formula": "CH4", "space_group": "I-43m", "share_of_atoms": 0.139, "formation_energy_eV_per_atom": -0.258, "structure_is_from": "the Materials Project"}, {"formula": "NH4Cl", "space_group": "P-43m", "share_of_atoms": 0.074, "formation_energy_eV_per_atom": -0.706, "structure_is_from": "the Materials Project"}, {"formula": "Au", "share_of_atoms": 0.037}], "energy_above_that_mixture_meV_per_atom": 206}, "structure": {"cell": {"a": 7.557, "b": 9.228, "c": 10.576, "alpha": 68.83, "beta": 81.9, "gamma": 69.59}, "sites": [["N", "2i", 0.2161, 0.0624, 0.1819], ["H", "2i", 0.0461, 0.641, 0.8928], ["H", "2i", 0.1051, 0.6251, 0.2946], ["H", "2i", 0.14, 0.1018, 0.748], ["H", "2i", 0.1956, 0.5011, 0.1142], ["H", "2i", 0.298, 0.5346, 0.7024], ["H", "2i", 0.3587, 0.8588, 0.9047], ["H", "2i", 0.3904, 0.8823, 0.418], ["H", "2i", 0.382, 0.3931, 0.5325], ["H", "2i", 0.4347, 0.3882, 0.9332], ["Au", "2i", 0.134, 0.1768, 0.3261], ["C", "2i", 0.0041, 0.6987, 0.9699], ["C", "2i", 0.0367, 0.6912, 0.1975], ["C", "2i", 0.0873, 0.6203, 0.0943], ["C", "2i", 0.0984, 0.1584, 0.826], ["C", "2i", 0.134, 0.1445, 0.0587], ["C", "2i", 0.1858, 0.0715, 0.9542], ["C", "2i", 0.3186, 0.9155, 0.9828], ["C", "2i", 0.345, 0.9098, 0.2115], ["C", "2i", 0.3988, 0.8315, 0.1102], ["C", "2i", 0.3956, 0.4103, 0.7295], ["C", "2i", 0.4276, 0.825, 0.3406], ["C", "2i", 0.4458, 0.3305, 0.6316], ["C", "2i", 0.4708, 0.3303, 0.8559], ["Cl", "2i", 0.0343, 0.3195, 0.4737], ["Cl", "2i", 0.1506, 0.8688, 0.65], ["Cl", "2i", 0.417, 0.2271, 0.2972]], "relaxed_in": "r²SCAN+rVV10", "before_relaxation": {"source": "a measured one from the Crystallography Open Database", "space_group": "P-1", "cell": {"a": 7.621, "b": 9.587, "c": 10.683, "alpha": 71.11, "beta": 84.07, "gamma": 67.92}, "sites": [["N", "2i", 0.2101, 0.0624, 0.1804], ["H", "2i", 0.0388, 0.6497, 0.91], ["H", "2i", 0.0803, 0.634, 0.2851], ["H", "2i", 0.1345, 0.1166, 0.7555], ["H", "2i", 0.1692, 0.5215, 0.1154], ["H", "2i", 0.3267, 0.5085, 0.7073], ["H", "2i", 0.3495, 0.868, 0.9185], ["H", "2i", 0.3805, 0.8751, 0.4076], ["H", "2i", 0.4125, 0.3786, 0.5465], ["H", "2i", 0.4442, 0.3771, 0.9172], ["Au", "2i", 0.1333, 0.177, 0.3216], ["C", "2i", 0.0025, 0.7002, 0.9747], ["C", "2i", 0.0269, 0.6909, 0.2008], ["C", "2i", 0.0788, 0.6232, 0.0981], ["C", "2i", 0.1004, 0.1618, 0.8236], ["C", "2i", 0.132, 0.1434, 0.0572], ["C", "2i", 0.1859, 0.0717, 0.9533], ["C", "2i", 0.3142, 0.9173, 0.9839], ["C", "2i", 0.3346, 0.912, 0.21], ["C", "2i", 0.3903, 0.8358, 0.1101], ["C", "2i", 0.4098, 0.4037, 0.7291], ["C", "2i", 0.4136, 0.8267, 0.3415], ["C", "2i", 0.4636, 0.3245, 0.6317], ["C", "2i", 0.4804, 0.3253, 0.8534], ["Cl", "2i", 0.0433, 0.3144, 0.4684], ["Cl", "2i", 0.1475, 0.86, 0.6568], ["Cl", "2i", 0.4124, 0.2173, 0.2945]]}}, "measured": ["Measured at an unlisted temperature: a = 7.621 Å, b = 9.587 Å, c = 10.683 Å, α = 71.11°, β = 84.07° and γ = 67.92° (Sloufova and Slouf, Acta Crystallographica C, 2001; COD 2011781). The relaxed volume is 5.8% smaller. In the measured cell, the relaxed fractional coordinates put every atom but H within 0.13 Å of its measured place, and every H within 0.26 Å. A measured place of H is often rough, above all where it was found with X-rays, which hardly see H and put it too near the atom that it is bonded to."], "notes_on_the_results": {"notes": ["DFT reaches this structure both by itself and after a learned potential has taken the relaxation's first steps. No distortion of lower symmetry was looked for, except any that an order of spins or orbitals brings, so the crystal may be unstable against one.", "Its volume ends 6% smaller than in the measured structure from which it began. The calculation leaves out thermal and zero-point expansion.", "The strongest bonds, judged by their lengths, form separate AuC₁₃NH₉Cl₃ groups, and the shortest contact between those is H–H at 2.62 Å. Between atoms other than H it is Cl–Cl at 3.15 Å.", "No moments survive from a start with parallel spins.", "The band gap is indirect, from the zone-boundary point k = (0.5, 0, 0) to Γ. The least direct gap lies at the zone-boundary point k = (0, 0.5, 0.5). Here k is in the reciprocal axes of the conventional cell.", "In our tests on crystals of molecules, so narrow a gap in r²SCAN+rVV10 was typically 25 to 40% narrower than HSE06's."]}, "run_times": {"relaxation_and_ground_state": ["The learned potential PET-MAD, first guess at the structure, which DFT may not use (54 atoms): 69 s on 4 vCPUs (AMD EPYC).", "r²SCAN+rVV10 single point, 3 runs (54 atoms): from 8 s (12 k-points) to 19 s (18 k-points, spin-polarised) on 16 vCPUs, summing to 44 s.", "r²SCAN+rVV10 relaxation, 5 runs (54 atoms): from 11 s (18 k-points, 2 steps) to 47 s (12 k-points, 10 steps) on 16 vCPUs, summing to 2.4 min.", "r²SCAN+rVV10 single point with band energies, 2 runs (54 atoms, 18 k-points): 21 s (bands at 94 k-points) and 38 s (bands at 75 k-points) on 16 vCPUs.", "r²SCAN+rVV10+SOC single point with band energies (54 atoms, 12 k-points, bands at 14 k-points): 64 s on 16 vCPUs (Intel Xeon).", "Together these used 87 vCPU-minutes."]}}